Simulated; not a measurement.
{"formula": "K2Ag4S3", "space_group": "C2/m", "property": "lattice thermal conductivity", "of": {"temperature_K": 300}, "method": {"name": "the phonons' Boltzmann equation with three-phonon, four-phonon and isotope scattering, and wave-like tunnelling between branches, on forces from r²SCAN", "program": "The DFT code, phono3py 4.13 and FourPhonon 1.3, with our own scripts for the force constants", "known_error": "In our tests near 300 K, some in PBEsol, crystals that were too anharmonic for this method or had imaginary modes came out at 0.3 to 4 times the measured value."}, "notes": ["An element's sites are numbered in the order in which the structure lists them.", "Wavevectors q are in the reciprocal axes of the conventional cell.", "The remaining notes are on the crystal's structure and ground state.", "r²SCAN puts Cu's and Ag's filled d levels too high, so such a compound's gap is typically 0.6 to 1.1 eV too narrow, and can close."], "caution": "Some of these results are doubtful; see the notes after them.", "structure": {"cell": {"a": 17.573, "b": 4.265, "c": 11.586, "beta": 108.25}, "sites": [["K", "4i", 0.1679, 0, 0.3404], ["K", "4i", 0.3134, 0, 0.1587], ["Ag", "4i", 0.092, 0, 0.0111], ["Ag", "4i", 0.0888, 0, 0.5848], ["Ag", "4i", 0.4777, 0, 0.8677], ["Ag", "4i", 0.4868, 0, 0.6223], ["S", "4i", 0.0332, 0, 0.7753], ["S", "4i", 0.3378, 0, 0.886], ["S", "4i", 0.354, 0, 0.4595]], "relaxed_in": "r²SCAN", "starting_structure": "a measured one from the Crystallography Open Database"}, "values": {"conductivity_W_per_m_K": null}, "ground_state": {"method": "r²SCAN", "program": "dft", "energy_above_hull_meV_per_atom": 0, "magnetic_order": "none"}, "notes_on_the_results": {"notes": ["The conductivity isn't settled, since in displacements as large as thermal motion's at 300 K the cubic forces are 31.8% of the harmonic ones, and we trust force constants of the lattice at rest only up to 30%. The fitted force constants give no imaginary phonon.", "Its phonons' widths are on average 21.1% of their frequencies, counting none as over 100%, where we trust this perturbation theory only up to 8%. Without four-phonon scattering, whose calculated rates are unsure once they are so high, the mean width would be 12.7%. The solution itself came to 0.30 W/(m K), as a mean over directions. That and the figures below may be far off, and count as no values. In our tests, crystals that were too anharmonic mostly came out at 0.4 to 0.9 times their measured conductivities, but CuI at 4 times. The force constants were fitted to the forces in 78 randomly displaced supercells, with Born charges found by perturbation theory with r²SCAN.", "By direction, the solution came to 0.24 W/(m K) along a, 0.39 along b and 0.30 along c, and its principal values are 0.22, 0.30 and 0.39. The lowest lies 6° from the normal to b and c.", "The heat capacity is 1.74 MJ/(m³ K). In displacements as large as classical thermal motion's, the cubic forces are 32% of the harmonic ones. The strongest bonds set that figure, which says little of a loosely held atom. Over all the modes, most of which carry little heat, the phonons' widths are on average 21.1% of their frequencies, and would be 12.7% without four-phonon scattering. Four-phonon collisions make 33% of the scattering of those that carry the heat.", "Half of the heat is carried by phonons below 24 cm⁻¹, and nine tenths below 185, in a spectrum that reaches 290. Half is carried by free paths of over 3.6 nm, in modes that hold 0.49% of the heat capacity. Half is carried by phonons that are faster than 1.5 km/s, and half by those that live longer than 1.9 ps. These medians follow whichever modes still carry the heat, so more scattering can raise them.", "By frequency, in steps of 25 cm⁻¹ from zero, the shares of the heat are 54, 17, 3, 5, 4, 3, 2, 4 and 4%, with 4% above 225. By branch, counted from the lowest at each wavevector, the first 6 carry 17, 37, 8, 2, 3 and 3%, and the other 48 together 30%.", "These are the 8 modes with the largest shares of the heat on this mesh of 390 wavevectors, each with its number of equivalent wavevectors, its frequency, speed and lifetime, and their joint share: branch 2 at q = (1/3, 0, 0), ×2, 11 cm⁻¹, 1.6 km/s, 24 ps, 5.2%; branch 2 at q = (0, 0, 1/5), ×2, 11 cm⁻¹, 1.8 km/s, 21 ps, 5.0%; branch 2 at q = (0, 1/13, 1/5), ×4, 17 cm⁻¹, 1.9 km/s, 7.8 ps, 3.7%; branch 2 at q = (1/3, 1/13, 0), ×4, 16 cm⁻¹, 1.7 km/s, 8.0 ps, 3.2%; branch 1 at q = (0, 0, 1/5), ×2, 10 cm⁻¹, 1.6 km/s, 15 ps, 3.0%; branch 2 at q = (1/3, 0, −1/5), ×2, 13 cm⁻¹, 1.7 km/s, 11 ps, 2.7%; branch 2 at q = (1/3, 1/13, −1/5), ×4, 19 cm⁻¹, 1.8 km/s, 5.7 ps, 2.5%; branch 2 at q = (0, 1/13, 0), ×2, 10 cm⁻¹, 1.7 km/s, 9.5 ps, 2.2%. The modes nearest Γ also stand for the longer waves that the mesh misses, so their shares, and those of the lowest frequencies, depend on the mesh. The four-phonon rates are sampled at random, so the lifetime and share of a mode that is scattered mostly that way can be far off.", "It would be 33% higher without four-phonon scattering, the same with one isotope of each element, and the same by relaxation times. Tunnelling between modes gives 63% of it, or 0.19 W/(m K), which is left out of the shares of the heat above. Our own correction for the longest sound waves, which phono3py's mesh samples poorly, gives 6% of the conductivity. In grains of 100 nm, whose walls scatter every phonon, it is 0.29 W/(m K), or 97% as much. That includes 0.19 W/(m K) of tunnelling, which was calculated again with the walls' scattering added to the modes' widths. Of the heat in those grains, tunnelling aside, half is carried below 25 cm⁻¹ and nine tenths below 189, and the lowest three branches carry 59%. With tunnelling, the conductivity within such a grain is 0.22 W/(m K) along a, 0.38 along b and 0.29 along c. Tunnelling isn't calculated again for the mean values without four-phonon scattering and with one isotope of each element, but is held at 0.19 W/(m K).", "By the fitted force constants, the lowest optical mode at Γ is 25 cm⁻¹, moving the atoms mostly along b, with 88% of its kinetic energy on Ag (48% on Ag4 and 39% on Ag2) and 11% on S (11% on S3); and the lowest mode of the waves that double the cell, at q = (1/2, 1/2, 0), is 17 cm⁻¹, with 95% of its kinetic energy on Ag (53% on Ag2 and 41% on Ag4). Under 40 cm⁻¹ the fit can be off by tens of cm⁻¹, and can hide a weak instability. A mode can be low because its atoms are heavy, so these shares needn't show which atom is held most loosely.", "At 300 K its phonons are strongly damped. Heat then also shifts their frequencies, which is left out, and can change the value by a third or more.", "A separate calculation of its harmonic spectrum, by frozen waves, found no imaginary mode at its own wavevectors."]}, "run_times": {"this_property": ["Drawing of randomly displaced supercells: 2 s on 4 vCPUs (AMD EPYC).", "r²SCAN single point, 82 runs: from 16 s (54 atoms, 12 k-points) to 3.7 min (90 atoms, 24 k-points) on 16 vCPUs, summing to 2.0 h.", "r²SCAN DFPT permittivity and Born charges with their ground state (18 atoms, 120 k-points, further k-points of its own for the field's response): 4.6 min on 16 vCPUs (Intel Xeon).", "phono3py and FourPhonon, phonon Boltzmann transport with three-phonon scattering and randomly sampled four-phonon processes, after a fit of force constants to given forces (18 atoms, 390 three-phonon q-points): 5.3 min on 16 vCPUs (AMD EPYC).", "Together these used 35 vCPU-hours."]}}